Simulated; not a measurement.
{"formula": "Al7Se10", "space_group": "R32", "property": "electric field gradients and quadrupole couplings", "method": {"name": "r²SCAN+rVV10", "program": "dft", "known_error": "In our tests on 74 crystals, 83 quadrupole couplings of various elements lay typically 10% from the measured ones, and within 25% four times in five, though small ones can be far off."}, "notes": ["The gradients are for atoms at rest. Vzz is the tensor's principal value of largest size. A coupling is the size of eQVzz/h, for the isotope's tabulated quadrupole moment Q (Stone, IAEA, INDC(NDS)-0833, 2021). A site's number counts its element's sites in the structure's order.", "The remaining notes are on the crystal's structure and ground state.", "The gap in r²SCAN+rVV10 is typically 20 to 30% too narrow, by our tests."], "values": {"sites": {"Al1": {"Vzz_1e21_V_per_m2": -3.45, "asymmetry": 0.0, "Vzz_axis": "along c (towards a neighbouring Al)", "isotope": "27Al", "quadrupole_coupling_size_MHz": 12.2, "highest_NQR_line_MHz": 3.67}, "Al2": {"Vzz_1e21_V_per_m2": -1.96, "asymmetry": 0.71, "Vzz_axis": "towards a neighbouring Se", "isotope": "27Al", "quadrupole_coupling_size_MHz": 6.96, "highest_NQR_line_MHz": 1.93}, "Al3": {"Vzz_1e21_V_per_m2": -2.11, "asymmetry": 0.29, "Vzz_axis": "towards a neighbouring Se", "isotope": "27Al", "quadrupole_coupling_size_MHz": 7.47, "highest_NQR_line_MHz": 2.21}, "Se1": {"Vzz_1e21_V_per_m2": -14.6, "asymmetry": 0.0}, "Se2": {"Vzz_1e21_V_per_m2": -24.5, "asymmetry": 0.52}, "Se3": {"Vzz_1e21_V_per_m2": -23.2, "asymmetry": 0.25}, "Se4": {"Vzz_1e21_V_per_m2": -7.74, "asymmetry": 0.19}, "Se5": {"Vzz_1e21_V_per_m2": -12.5, "asymmetry": 0.13}}}, "structure": {"cell": {"a": 13.341, "c": 16.745}, "sites": [["Al", "6c", 0, 0, 0.0766], ["Al", "18f", 0.006, 0.5901, 0.7491], ["Al", "18f", 0.0789, 0.8846, 0.2716], ["Se", "6c", 0, 0, 0.3268], ["Se", "9d", 0.4174, 0, 0], ["Se", "9e", 0.8207, 0, 0.5], ["Se", "18f", 0.0317, 0.5664, 0.3912], ["Se", "18f", 0.0607, 0.1913, 0.1322]], "relaxed_in": "r²SCAN+rVV10", "starting_structure": "a guess, made by putting other elements into another crystal's structure, and relaxing or resizing it with learned potentials"}, "ground_state": {"method": "r²SCAN+rVV10", "program": "dft", "energy_above_hull_meV_per_atom": 6, "magnetic_order": "none"}, "notes_on_the_results": {"notes": ["By Löwdin's projections, Al1's p orbital along the axis of Vzz holds 0.77 electrons, and the two across it 0.50 each on average; Al2's p orbital along the axis of Vzz holds 0.57 electrons, and the two across it 0.54 each on average; Al3's p orbital along the axis of Vzz holds 0.59 electrons, and the two across it 0.53 each on average. These counts move charge from anions to cations, so they compare only between sites with like neighbours, and to about 0.03 electron. In our tests such counts followed large changes of a gradient, but not always those of about 10%."]}, "run_times": {"this_property": ["r²SCAN+rVV10 single point with electric field gradients (34 atoms, 54 k-points): 31 s on 16 vCPUs (AMD EPYC).", "r²SCAN+rVV10 single point (34 atoms, 54 k-points): 25 s on 16 vCPUs (AMD EPYC).", "Together these used 15 vCPU-minutes."]}}